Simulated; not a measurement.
{"formula": "Sr2Ag(PO4)2", "space_group": "C2/m", "property": "infrared spectrum", "method": {"name": "r²SCAN, from the harmonic vibrations at Γ and the Born charges, with those charges from Berry phases, and with the electronic permittivity in HSE06", "program": "dft", "known_error": "In our tests of r²SCAN on 200 measured infrared and Raman lines of 41 crystals, half of the frequencies were within 1.6% and nine in ten within 7%, soft ones worst, but no intensity was compared with a measurement; none of those tests was on a magnet."}, "notes": ["In our tests HSE06's electronic permittivity was 5% below the measured one in MnO, and 7 to 25% below PBEsol+U's in four oxides.", "By symmetry, the optical modes are 11Ag + 7Bg, seen in Raman spectra alone; and 7Au + 11Bu, seen in infrared spectra alone.", "Only a few kinds of bond are examined in naming a mode's motion, so it may also stretch others.", "The magnetic order has less symmetry than the atoms, and the modes are averaged over its domains, so any splitting that it causes is left out.", "The lines are at their harmonic, transverse frequencies. Stability away from Γ wasn't calculated. Intensities are areas, averaged over directions and for a mole of the formula as it's written. A relative one has the largest as 100, and is null where symmetry forbids the line. Brackets give the direction of the field that is absorbed. Only the main shares of the kinetic energy are given.", "The remaining notes are on the crystal's structure and ground state.", "r²SCAN can choose the wrong magnetic order, or give one to a crystal that really has none."], "caution": "The crystal's structure or ground state is in some doubt; see the notes after the results.", "values": {"infrared_active_lines": 18, "strongest_line_cm-1": 920, "its_intensity_km_per_mol": 2889, "total_intensity_km_per_mol": 8090, "highest_polar_longitudinal_frequency_cm-1": 1141, "lines": [{"frequency_cm-1": 83, "symmetry": "Bg", "relative_intensity": null, "raman_active": true, "kinetic_energy": "Sr 85%"}, {"frequency_cm-1": 98, "symmetry": "Bu (⊥ b)", "relative_intensity": 0, "raman_active": false, "kinetic_energy": "Ag 75%, Sr 17%"}, {"frequency_cm-1": 99, "symmetry": "Au (∥ b)", "relative_intensity": 3, "raman_active": false, "kinetic_energy": "Sr 49%, O 24%, Ag 23%"}, {"frequency_cm-1": 109, "symmetry": "Ag", "relative_intensity": null, "raman_active": true, "kinetic_energy": "Sr 81%"}, {"frequency_cm-1": 128, "symmetry": "Bg", "relative_intensity": null, "raman_active": true, "kinetic_energy": "O 82%"}, {"frequency_cm-1": 135, "symmetry": "Ag", "relative_intensity": null, "raman_active": true, "kinetic_energy": "Sr 71%, O 17%"}, {"frequency_cm-1": 139, "symmetry": "Bu (⊥ b)", "relative_intensity": 1, "raman_active": false, "kinetic_energy": "O 37%, Ag 34%, Sr 28%"}, {"frequency_cm-1": 140, "symmetry": "Au (∥ b)", "relative_intensity": 2, "raman_active": false, "kinetic_energy": "O 76%, Ag 20%", "motion": "turns PO₄ groups"}, {"frequency_cm-1": 171, "symmetry": "Bg", "relative_intensity": null, "raman_active": true, "kinetic_energy": "O 84%", "motion": "turns PO₄ groups"}, {"frequency_cm-1": 174, "symmetry": "Bu (⊥ b)", "relative_intensity": 12, "raman_active": false, "kinetic_energy": "Sr 49%, O 39%"}, {"frequency_cm-1": 181, "symmetry": "Au (∥ b)", "relative_intensity": 1, "raman_active": false, "kinetic_energy": "O 83%", "motion": "turns PO₄ groups"}, {"frequency_cm-1": 181, "symmetry": "Ag", "relative_intensity": null, "raman_active": true, "kinetic_energy": "O 63%, Sr 24%"}, {"frequency_cm-1": 212, "symmetry": "Bu (⊥ b)", "relative_intensity": 11, "raman_active": false, "kinetic_energy": "O 49%, Sr 30%, P 16%"}, {"frequency_cm-1": 215, "symmetry": "Ag", "relative_intensity": null, "raman_active": true, "kinetic_energy": "O 58%, P 23%, Sr 19%", "motion": "shifts PO₄ groups"}, {"frequency_cm-1": 238, "symmetry": "Bg", "relative_intensity": null, "raman_active": true, "kinetic_energy": "O 93%", "motion": "turns PO₄ groups"}, {"frequency_cm-1": 274, "symmetry": "Au (∥ b)", "relative_intensity": 13, "raman_active": false, "kinetic_energy": "O 68%, Ag 29%"}, {"frequency_cm-1": 277, "symmetry": "Ag", "relative_intensity": null, "raman_active": true, "kinetic_energy": "O 78%, P 17%"}, {"frequency_cm-1": 298, "symmetry": "Bu (⊥ b)", "relative_intensity": 4, "raman_active": false, "kinetic_energy": "O 52%, Ag 35%"}, {"frequency_cm-1": 410, "symmetry": "Ag", "relative_intensity": null, "raman_active": true, "kinetic_energy": "O 97%", "motion": "bends PO₄ groups"}, {"frequency_cm-1": 441, "symmetry": "Bg", "relative_intensity": null, "raman_active": true, "kinetic_energy": "O 99%", "motion": "bends PO₄ groups"}, {"frequency_cm-1": 449, "symmetry": "Bu (⊥ b)", "relative_intensity": 1, "raman_active": false, "kinetic_energy": "O 98%", "motion": "bends PO₄ groups"}, {"frequency_cm-1": 456, "symmetry": "Au (∥ b)", "relative_intensity": 5, "raman_active": false, "kinetic_energy": "O 97%", "motion": "bends PO₄ groups"}, {"frequency_cm-1": 533, "symmetry": "Bu (⊥ b)", "relative_intensity": 13, "raman_active": false, "kinetic_energy": "O 76%, P 24%", "motion": "bends PO₄ groups"}, {"frequency_cm-1": 541, "symmetry": "Bg", "relative_intensity": null, "raman_active": true, "kinetic_energy": "O 72%, P 27%", "motion": "bends PO₄ groups"}, {"frequency_cm-1": 542, "symmetry": "Au (∥ b)", "relative_intensity": 10, "raman_active": false, "kinetic_energy": "O 64%, P 33%", "motion": "bends PO₄ groups"}, {"frequency_cm-1": 564, "symmetry": "Ag", "relative_intensity": null, "raman_active": true, "kinetic_energy": "O 81%, P 18%", "motion": "bends PO₄ groups"}, {"frequency_cm-1": 604, "symmetry": "Bu (⊥ b)", "relative_intensity": 8, "raman_active": false, "kinetic_energy": "O 75%, P 22%", "motion": "bends PO₄ groups"}, {"frequency_cm-1": 606, "symmetry": "Ag", "relative_intensity": null, "raman_active": true, "kinetic_energy": "O 81%, P 19%", "motion": "bends PO₄ groups"}, {"frequency_cm-1": 920, "symmetry": "Au (∥ b)", "relative_intensity": 100, "raman_active": false, "kinetic_energy": "O 60%, P 40%", "motion": "stretches P–O antisymmetrically"}, {"frequency_cm-1": 928, "symmetry": "Bg", "relative_intensity": null, "raman_active": true, "kinetic_energy": "O 58%, P 42%", "motion": "stretches P–O antisymmetrically"}, {"frequency_cm-1": 934, "symmetry": "Ag", "relative_intensity": null, "raman_active": true, "kinetic_energy": "O 98%", "motion": "stretches P–O symmetrically"}, {"frequency_cm-1": 934, "symmetry": "Bu (⊥ b)", "relative_intensity": 4, "raman_active": false, "kinetic_energy": "O 97%", "motion": "stretches P–O symmetrically"}, {"frequency_cm-1": 1019, "symmetry": "Bu (⊥ b)", "relative_intensity": 52, "raman_active": false, "kinetic_energy": "O 62%, P 38%", "motion": "stretches P–O antisymmetrically"}, {"frequency_cm-1": 1057, "symmetry": "Ag", "relative_intensity": null, "raman_active": true, "kinetic_energy": "O 57%, P 43%", "motion": "stretches P–O antisymmetrically"}, {"frequency_cm-1": 1092, "symmetry": "Bu (⊥ b)", "relative_intensity": 38, "raman_active": false, "kinetic_energy": "O 56%, P 44%", "motion": "stretches P–O antisymmetrically"}, {"frequency_cm-1": 1113, "symmetry": "Ag", "relative_intensity": null, "raman_active": true, "kinetic_energy": "O 58%, P 42%", "motion": "stretches P–O antisymmetrically"}]}, "structure": {"cell": {"a": 11.746, "b": 5.24, "c": 6.52, "beta": 105.82}, "sites": [["Ag", "2a", 0, 0, 0], ["Sr", "4i", 0.33, 0, 0.2847], ["P", "4i", 0.3509, 0, 0.7846], ["O", "4i", 0.2286, 0, 0.6227], ["O", "4i", 0.4498, 0, 0.6754], ["O", "8j", 0.1424, 0.2636, 0.0667]], "relaxed_in": "r²SCAN", "starting_structure": "a calculated one, made by putting other elements into a structure from the Materials Project or the Crystallography Open Database and relaxing it with the learned potential PET-OMat"}, "ground_state": {"method": "r²SCAN", "program": "dft", "energy_above_hull_meV_per_atom": 4, "magnetic_order": "antiferromagnetic"}, "notes_on_the_results": {"notes": ["The Born charges, as means over directions and each element's atoms, are 1.89 for Ag, 2.50 for Sr, 3.49 for P and −1.73 for O. A line's dipole needn't follow from the mean Born charges, since their principal values run from 0.58 to 2.83 for Ag, from 2.37 to 4.62 for P and from −2.95 to −1.17 for O.", "The remaining notes are on the crystal's structure and ground state.", "Without a U, the gap in r²SCAN of a compound with moments on an open d shell can be several times too narrow."]}, "run_times": {"this_property": ["r²SCAN finite-difference Γ-point phonons with their ground state (26 atoms, 75 k-points, spin-polarised): 13 min on 16 vCPUs (AMD EPYC).", "r²SCAN single point with Berry-phase polarisation, 40 runs (26 atoms, 144 k-points, spin-polarised): 22 to 79 s each on 16 vCPUs, summing to 42 min.", "HSE06 single point (26 atoms, 24 k-points, spin-polarised): 53 s on 16 vCPUs (AMD EPYC).", "HSE06 DFPT permittivity and Born charges with their ground state (26 atoms, 24 k-points, further k-points of its own for the field's response, spin-polarised): 9.3 min on 32 vCPUs (AMD EPYC).", "Together these used 20 vCPU-hours."]}}